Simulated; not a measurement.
{"formula": "VO3", "space_group": "C2/m", "property": "altermagnetism and spin splitting", "method": {"name": "r²SCAN+rVV10", "program": "dft", "known_error": "Its classing of a given order agreed with a second analysis for all 137 antiferromagnets in our tests, so it is as sure as the calculated order and structure."}, "notes": ["The remaining notes are on the crystal's structure and ground state.", "Where the moments lie on non-metals, the gap in r²SCAN+rVV10 can be far narrower than a hybrid functional's.", "r²SCAN+rVV10 can choose the wrong magnetic order, or give one to a crystal that really has none."], "caution": "The crystal's structure or ground state is in some doubt; see the notes after the results.", "values": {"is_altermagnet": false, "largest_spin_moment_within_a_sphere_μB": 0.57}, "structure": {"cell": {"a": 11.618, "b": 3.589, "c": 10.482, "beta": 94.06}, "sites": [["V", "4i", 0.0749, 0, 0.1484], ["V", "4i", 0.2162, 0, 0.8493], ["O", "4i", 0.0724, 0, 0.2969], ["O", "4i", 0.0745, 0, 0.9097], ["O", "4i", 0.1952, 0, 0.7011], ["O", "4i", 0.2466, 0, 0.1102], ["O", "4i", 0.388, 0, 0.8821], ["O", "4i", 0.4518, 0, 0.4748]], "relaxed_in": "r²SCAN+rVV10", "starting_structure": "a calculated one from the Alexandria database"}, "ground_state": {"method": "r²SCAN+rVV10", "program": "dft", "energy_above_hull_meV_per_atom": 48, "magnetic_order": "antiferromagnetic"}, "notes_on_the_results": {"notes": ["In the calculated order, spins are parallel out to 1.20 Å, and opposed in all of the O6–O6 pairs at 3.59 Å and in all at 3.79 Å. An element's sites are numbered as they come in the structure. The real crystal's pattern can be another.", "It isn't an altermagnet, since a translation takes one spin's atoms to the other's, which makes the two spins' bands the same at every k-point. None of the orders that were searched is one.", "The remaining notes are on the crystal's structure and ground state.", "Learned potentials relaxed some other structures of this formula and put them higher, and DFT didn't calculate them, so one may still be lower."]}}